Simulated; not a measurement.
{"formula": "Ni9SnSi2", "space_group": "P4/mmm", "property": "magnetic ground state among collinear orders", "method": {"name": "r²SCAN", "program": "dft", "known_error": "On metals of V to Ni other than oxides and halides in our tests, it told rightly whether a magnet has a net moment or is an antiferromagnet in 82 of 96, made strong magnets' net moments 14% too large on average, and gave moments to 13 of 22 that have no magnetic order. Its competing phases and elements may have used any of our builds. Put on one zero, their energies agreed within 0.13 meV per atom in nine of ten, but about one magnetic run in fifty ended in another state."}, "notes": ["The moments are spins alone, and a site's is that within a sphere whose radius is about 0.4 of its atom's shortest bond.", "A label such as Ni2 counts that element's sites, in the structure's order.", "The values with spin–orbit coupling rest on a further run, with no atom moved and the spins started along c. All the others leave it out.", "Moments that are too large can reverse the polarisation's sign, as they do in iron.", "In our tests r²SCAN made most magnetic metals' net moments too large, a few by over half. A weak moment can be several times too large, and even a large one may not be real."], "caution": "Some of these results are doubtful; see the notes after them.", "values": {"magnetic_order": "ferromagnetic", "kind_of_order_is_decided_in_this_method": false, "net_moment_μB_per_formula_unit": 0.48, "magnetisation_T": 0.042, "site_moments_μB": {"Ni2": 0.04, "Ni3": 0.12, "Ni4": 0.07}, "spin_polarisation_at_fermi_level_percent": -52, "with_spin_orbit": {"net_spin_moment_μB_per_formula_unit": 0.56}, "without_it_on_the_same_k_points": {"net_spin_moment_μB_per_formula_unit": 0.56}, "list_of_orders": [{"order": "parallel spins", "energy_meV_per_magnetic_atom": 0}, {"order": "no moments", "energy_meV_per_magnetic_atom": 1.1}]}, "structure": {"cell": {"a": 3.554, "c": 10.562}, "sites": [["Ni", "1a", 0, 0, 0], ["Ni", "2e", 0, 0.5, 0.5], ["Ni", "2g", 0, 0, 0.3412], ["Ni", "4i", 0, 0.5, 0.1837], ["Sn", "1c", 0.5, 0.5, 0], ["Si", "2h", 0.5, 0.5, 0.3399]], "relaxed_in": "r²SCAN", "starting_structure": "a calculated one from the Alexandria database"}, "ground_state": {"method": "r²SCAN", "program": "dft", "energy_above_hull_meV_per_atom": 16}, "notes_on_the_results": {"notes": ["By their coarse meshes of k-points, the list's energies can be several meV off.", "The polarisation is averaged over about 0.1 eV, and is negative since it favours the minority spin.", "The magnetic order is undecided, since the lowest states are too close to rank with confidence. One of them has no moments, and the values are for another. DFT often gives a metal weak moments that the real one lacks, so this one's may not be real.", "This is the lowest state found from eight collinear starts. The list's distances and energies, per magnetic atom, are from rougher runs with fewer k-points, on the structure relaxed from parallel spins. With the full k-points, and relaxed only where that promised a gain, the best other state lies 1.1 meV per magnetic atom higher. The atoms that count as magnetic here are 2/3 of the Ni."]}}